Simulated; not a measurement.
{"formula": "FeAl6", "space_group": "Cmcm", "property": "surface energy and work function", "of": {"face": "(1 1 1)", "termination": "Al, with Al at 0.15 Å and Al at 0.35 Å beneath it as cut"}, "method": {"name": "r²SCAN on a slab", "program": "dft", "known_error": "In our r²SCAN tests, work functions were 0.2 eV too low on average and up to 0.7 (37 faces of 16 crystals), and five elements' mean surface energies within 21% of measurement; compounds' are untested."}, "notes": ["The slab has no spin, so any moment that Fe would take up at the face is left out.", "The surface stress is rough: in our test on one face of a metal, it went from 0.8 to 1.9 N/m with the mesh and the thickness.", "The cut breaks 32.9 Al–Al (2.55 to 2.95 Å) and 8.2 Fe–Al (2.50 to 2.55 Å) bonds per nm², for the two new faces together.", "The slab is bare and stoichiometric. A learned potential (PET-OMat) chose its cut and starting positions, from which r²SCAN relaxed it. A reconstruction may have been missed, and no other thickness was tried.", "The remaining notes are on the crystal's structure and ground state.", "r²SCAN puts the magnetic metals Cr, Fe and Co too low in energy beside many of their compounds, so one that has been made can seem unstable, most of all where that element is among its competing phases."], "structure": {"cell": {"a": 7.378, "b": 6.392, "c": 8.706}, "sites": [["Fe", "4c", 0, 0.0388, 0.25], ["Al", "8e", 0.1767, 0, 0], ["Al", "8f", 0, 0.353, 0.0988], ["Al", "8g", 0.1819, 0.7088, 0.25]], "relaxed_in": "r²SCAN", "starting_structure": "a calculated one from the Materials Project", "slab": {"atoms": 42, "thickness_A": 12.7, "surface_cell": {"a": 4.88, "b": 9.98, "gamma": 86.0}}}, "values": {"surface_energy_J_per_m2": 1.18, "work_function_eV": 4.32, "tensile_surface_stress_averaged_over_directions_N_per_m": 2.3, "outer_atoms_move_out_from_slab_middle_A": {"Al": -0.13}}, "ground_state": {"method": "r²SCAN", "program": "dft", "energy_above_hull_meV_per_atom": 6, "magnetic_order": "none"}, "run_times": {"this_property": ["The learned potential PET-OMat, first guess at the structure, which DFT may not use (14 atoms): 10 s on 4 vCPUs (AMD EPYC).", "The learned potential PET-OMat, screening and relaxations of candidate slabs, 3 runs (at most 112 atoms): from 48 s (1 face) to 5.3 min (12 faces) on 16 vCPUs (AMD EPYC), summing to 7.3 min.", "r²SCAN relaxation in a fixed cell, 6 runs (cell with vacuum): from 54 s (28 atoms, 64 k-points, 4 steps) to 5.5 min (56 atoms, 32 k-points, 5 steps) on 16 vCPUs, summing to 17 min.", "r²SCAN single point, 11 runs: from 11 s (14 atoms, 1,152 k-points) to 3.2 min (56 atoms, 72 k-points, cell with vacuum) on 16 vCPUs, summing to 11 min.", "Together these used 9.4 vCPU-hours.", "These runs were for 6 cuts of its faces together."]}}